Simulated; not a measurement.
{"formula": "TiCoSb", "space_group": "F-43m", "property": "relaxed structure and ground state", "method": {"name": "r²SCAN0", "program": "dft", "in_general": "The crystal is relaxed with density functional theory in a plane-wave PAW code, using r²SCAN0, a hybrid of r²SCAN with a quarter of exact exchange, with spin. DFT starts from a learned potential's guess (PET-MAD or PET-OMat) where that lies near the starting structure, and from the starting structure too where the guess goes far. A few collinear magnetic orders are tried wherever a moment survives, and the relaxation keeps the starting symmetry unless such an order lowers it. All this is at 0 K, for perfectly ordered crystals, without zero-point energy, spin–orbit coupling, a Hubbard U or long-range dispersion forces. Here r²SCAN relaxes each crystal first and searches its magnetic orders. r²SCAN0 then relaxes it again on a coarser k-mesh, and its energy is corrected to the usual mesh by the change that r²SCAN shows between the two. In HSE06, where we tested it, that leaves an error of about 2 meV per atom in an insulator, and up to 20 in a metal. Where both functionals give a crystal no moments and a gap of over 0.15 eV, and r²SCAN shows that the coarser mesh displaces its structure, that is corrected in the same way.", "caveats": ["The hcp Co that was compared keeps the crystal's symmetry. In our tests in HSE06, a state of its d orbitals with lower symmetry lay up to 0.11 eV per atom below that, though still above fcc Co."]}, "notes": ["The hcp Co that was compared keeps the crystal's symmetry. In our tests in HSE06, a state of its d orbitals with lower symmetry lay up to 0.11 eV per atom below that, though still above fcc Co."], "structure": {"cell": {"a": 5.943}, "sites": [["Ti", "4a", 0, 0, 0], ["Co", "4c", 0.25, 0.25, 0.25], ["Sb", "4b", 0.5, 0.5, 0.5]], "relaxed_in": "r²SCAN0", "starting_structure": "a calculated one from the Materials Project", "before_relaxation": {"space_group": "F-43m", "cell": {"a": 5.857}, "sites": [["Ti", "4a", 0, 0, 0], ["Co", "4c", 0.25, 0.25, 0.25], ["Sb", "4b", 0.5, 0.5, 0.5]]}}, "values": {"volume_Å3_per_atom": 17.49, "density_g_per_cm3": 7.23, "formation_energy_eV_per_atom": -0.536, "magnetic_order": "ferrimagnetic", "net_spin_moment_μB_per_formula_unit": 0.0, "largest_atomic_spin_moment_μB": 1.57}, "notes_on_the_results": {"notes": ["Relaxed TiCoSb: space group F-43m, 3 atoms in the primitive cell, 17.49 Å³ per atom, 7.23 g/cm³", "Neighbours: Ti has 4 Co at 2.57 Å and 6 Sb at 2.97 Å. Co has 4 Ti at 2.57 Å and 4 Sb at 2.57 Å. Sb has 4 Co at 2.57 Å and 6 Ti at 2.97 Å.", "Formation energy: −0.536 eV per atom, from ω-Ti (space group P6/mmm, ferrimagnetic in the lowest state that our search found in r²SCAN0, unlike the real metal; r²SCAN0 puts this form 99 meV per atom lower than hcp Ti), hcp Co (space group P6_3/mmc, antiferromagnetic in the lowest state that our search found in r²SCAN0, unlike the real metal) and rhombohedral Sb (space group R-3m).", "Magnetism: ferrimagnetic, with no net moment. Spins are opposed in all of the Co–Ti pairs at 2.57 Å. The moments within atomic spheres, whose radii are about 0.4 of each atom's shortest bond and so grow with it, are Ti 1.14, Co −1.57, Sb −0.04 μB. r²SCAN gives smaller moments or none. These came from a start with parallel high spins in r²SCAN0, which ended 54 meV per atom below its run from r²SCAN's state, before any atom moved. Opposed spins of that size weren't tried, so they may lie lower. r²SCAN0 didn't give both parallel and opposed spins in states that can be compared, so no energy between orders is given.", "r²SCAN had relaxed the crystal to 16.71 Å³ per atom.", "Band gap (r²SCAN0): no result, since the search for the band edges couldn't be completed."]}, "run_times": {"this_calculation": ["r²SCAN single point, 6 runs (3 atoms): from 4 s (9×9×9 k-mesh) to 7 s (1,024 k-points, spin-polarised) on 4 vCPUs, summing to 31 s.", "r²SCAN relaxation (3 atoms, 6×6×6 k-mesh, 4 steps): 5 s on 4 vCPUs (AMD EPYC 9R45).", "r²SCAN0 single point, 2 runs (3 atoms, 5×5×5 k-mesh): 10 s (spin-polarised) and 15 s on 16 vCPUs (AMD EPYC).", "r²SCAN0 single point (3 atoms, 5×5×5 k-mesh, spin-polarised): 75 s on 16 vCPUs (AMD EPYC).", "r²SCAN0 relaxation (3 atoms, 5×5×5 k-mesh, spin-polarised, 7 steps): 25 s on 16 vCPUs (Intel Xeon).", "r²SCAN single point with band energies, 2 runs (3 atoms, 6×6×6 k-mesh): 3 s (bands at 15 k-points) and 4 s (bands at 45 k-points) on 4 vCPUs (AMD EPYC).", "r²SCAN0 single point with band energies (3 atoms, 7×7×7 k-mesh, bands at 5 k-points): 13 s on 16 vCPUs (Intel Xeon).", "Together these used 40 vCPU-minutes."]}}